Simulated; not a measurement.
{"formula": "FeH2Br5", "space_group": "P2_1/m", "property": "relaxed structure and formation energy", "method": {"name": "r²SCAN+U+rVV10 (U = 2.5 eV on Fe)", "program": "dft", "known_error": "On molecular and organic crystals with hydrogen in our tests, none with a Hubbard U, it put 14 formation energies 0.1 eV per atom below their measured enthalpies, and made volumes 5% too small, on average. Its competing phases and elements may have used any of our builds. Put on one zero, their energies agreed within 0.13 meV per atom in nine of ten, but about one magnetic run in fifty ended in another state."}, "notes": ["A learned potential took the relaxation's first steps, and DFT finished it. No distortion of lower symmetry was looked for, except any that an order of spins or orbitals brings, so the crystal may be unstable against one.", "The hull is built from a list of measured and predicted phases of these elements, in the same method. Most of those were relaxed by a learned potential and then loosely by DFT, which in a few left the potential's cell as it was.", "The energies of the metals with a U, and of O₂, F₂ and Cl₂, each have a shift that is fitted to measured formation enthalpies.", "The formation energy leaves out zero-point energy, which matters with so much hydrogen.", "A label such as Br1 counts that element's sites, in the structure's order.", "The formation energy is relative to Fe's fitted energy, H₂ molecules and solid Br₂.", "Our list of phases has no other structure of this formula, so none was compared.", "Its gap is called direct or indirect in the zone of the magnetic cell, which is twice as large as the crystal's primitive cell and folds its bands.", "In our tests on five chlorides and bromides, the gap in r²SCAN with a U was up to 1.5 eV too narrow.", "r²SCAN+U+rVV10 can choose the wrong magnetic order, or give one to a crystal that really has none."], "caution": "Some of these results are doubtful; see the notes after them.", "structure": {"cell": {"a": 3.895, "b": 14.394, "c": 8.562, "beta": 103.79}, "sites": [["Fe", "2e", -0.1001, 0.25, 0.2816], ["H", "4f", 0.6014, 0.5904, 0.276], ["Br", "2e", 0.3068, 0.25, 0.1028], ["Br", "4f", 0.2809, 0.5757, 0.1562], ["Br", "4f", -0.0324, 0.1168, 0.4315]], "relaxed_in": "r²SCAN+U+rVV10 (U = 2.5 eV on Fe)", "before_relaxation": {"source": "a calculated one from the Alexandria database", "space_group": "P2_1/m", "cell": {"a": 3.961, "b": 14.746, "c": 9.639, "beta": 101.76}, "sites": [["Fe", "2e", 0.1159, 0.25, 0.3291], ["H", "4f", 0.4546, 0.6167, 0.2437], ["Br", "2e", 0.5366, 0.25, 0.1707], ["Br", "4f", 0.1419, 0.5927, 0.1458], ["Br", "4f", 0.1828, 0.1209, 0.4641]]}}, "values": {"formation_energy_eV_per_atom": -0.39, "energy_above_hull_meV_per_atom": 71, "band_gap_eV": 1.68, "gap_is_direct": false, "least_direct_gap_eV": 1.81, "density_g_per_cm3": 3.26, "volume_Å3_per_atom": 29.14, "magnetic_order": "antiferromagnetic", "kind_of_order_is_decided_in_this_method": true, "net_moment_μB_per_formula_unit": 0.0, "dimensions_of_bonding": 1, "is_polar": false, "nearest_neighbours_Å": {"H–Br": 1.43, "Fe–Br": 2.29}, "neighbours": {"Fe": "4 Br (2 at 2.29 and 2 at 2.45 Å) [FeBr₄ tetrahedron, angles 105 to 114°]", "H": "1 Br at 1.43 Å, facing 1 Br at 2.69 Å (Br–H···Br 159°)", "Br1": "2 Fe at 2.45 Å (105° apart)", "Br2": "1 H at 1.43 Å", "Br3": "1 Fe at 2.29 Å"}, "shortest_distances_of_other_pairs_Å": {"Fe–Fe": 3.89}, "lowest_mixture_of_other_formulas": [{"formula": "FeBr3", "space_group": "R-3", "share_of_atoms": 0.5, "formation_energy_eV_per_atom": -0.658, "structure_is_from": "the Materials Project"}, {"formula": "HBr", "space_group": "Cmc2_1", "share_of_atoms": 0.5, "formation_energy_eV_per_atom": -0.264, "structure_is_from": "the Materials Project"}], "energy_above_that_mixture_meV_per_atom": 71}, "notes_on_the_results": {"notes": ["The crystal's relaxation moved far from the starting structure.", "Through its 4 Br, Fe shares corners with 2 Fe (Fe–Br–Fe 105°).", "The strongest bonds, judged by their lengths, form chains and separate HBr groups, and the shortest contact between those is H–Br at 2.69 Å. Between atoms other than H it is Br–Br at 3.55 Å.", "Occupations of the d shells' natural orbitals, out of 1 for each spin, with U = 2.5 eV on Fe: Fe, majority 1.00 × 5 and minority 0.31, 0.27, 0.24, 0.16, 0.10."]}, "run_times": {"relaxation_and_ground_state": ["The learned potential PET-OMat, first guess at the structure, which DFT may not use (16 atoms): 8 s on 4 vCPUs (AMD EPYC).", "r²SCAN+U+rVV10 single point, 20 runs (spin-polarised): from 5 s (32 atoms, 8 k-points, light settings) to 32 s (32 atoms, 12 k-points, light settings) on 16 vCPUs, summing to 4.7 min.", "r²SCAN+U+rVV10 single point, 5 runs (16 atoms): from 13 s (16 k-points, light settings) to 24 s (20 k-points, spin-polarised) on 4 vCPUs (Intel Xeon), summing to 92 s.", "r²SCAN+U+rVV10 relaxation, 5 runs (spin-polarised): from 12 s (16 atoms, 20 k-points, 2 steps) to 2.0 min (16 atoms, 20 k-points, 17 steps) on 16 vCPUs (Intel Xeon), summing to 3.8 min.", "r²SCAN+U+rVV10 single point with band energies, 3 runs (32 atoms, 48 k-points, spin-polarised): from 47 s (bands at 42 k-points) to 93 s (bands at 50 k-points) on 16 vCPUs (Intel Xeon), summing to 3.2 min.", "Together these used 3.2 vCPU-hours."]}}